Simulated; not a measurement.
{"formula": "Np2H2Br3Cl", "space_group": "P3m1", "property": "band gap", "method": {"name": "HSE06, without phonons or spin–orbit coupling", "program": "dft", "known_error": "We have no test on such magnets, and in our tests on four magnetic dioxides of actinides HSE06 missed the measured gap by 0.3 eV on average."}, "notes": ["Whether the gap is direct is judged in the zone of the magnetic cell, which is 4 times as large as the crystal's primitive cell and folds its bands.", "Spin–orbit coupling, which is left out, splits a partly filled f shell, and may change this gap markedly.", "The remaining notes are on the crystal's structure and ground state.", "A partly filled 5f shell has several states in r²SCAN, and a calculation can end in one that is up to 0.1 eV per atom above the lowest, with another gap and another ranking of the magnetic orders.", "The ground state's moments on neptunium are the spins alone, without the orbital moments that spin–orbit coupling brings. The real moments on neptunium, and their order, may be quite different, or they may vanish.", "r²SCAN puts the filled 5f levels of neptunium too high and the empty ones too low, so the real gap may be much wider than r²SCAN's, as it was by 1.5 to 2 eV in our tests of three dioxides.", "r²SCAN+rVV10 can choose the wrong magnetic order, or give one to a crystal that really has none."], "caution": "The crystal's structure or ground state is in some doubt; see the notes after the results.", "values": {"band_gap_eV": 2.96, "gap_type": "direct", "least_direct_gap_eV": 2.96, "band_gap_with_spin_orbit_eV": null}, "structure": {"cell": {"a": 3.945, "c": 13.733}, "sites": [["Np", "1a", 0, 0, 0], ["Np", "1a", 0, 0, 0.4883], ["H", "1b", "1/3", "2/3", 0.4922], ["H", "1c", "2/3", "1/3", 1.0003], ["Br", "1b", "1/3", "2/3", 0.143], ["Br", "1b", "1/3", "2/3", 0.8578], ["Br", "1c", "2/3", "1/3", 0.6318], ["Cl", "1c", "2/3", "1/3", 0.361]], "relaxed_in": "r²SCAN+rVV10", "starting_structure": "a calculated one from the Open Quantum Materials Database"}, "ground_state": {"method": "r²SCAN+rVV10", "program": "dft", "energy_above_hull_meV_per_atom": 0, "band_gap_eV": 1.61, "band_gap_with_spin_orbit_eV": 1.34, "magnetic_order": "ferrimagnetic"}, "notes_on_the_results": {"notes": ["Both edges belong to the majority spin.", "HSE06 with spin–orbit coupling isn't set up here for magnets. The change that the coupling makes in r²SCAN+rVV10 would leave a gap of 2.69 eV, but what it does to this partly filled shell there needn't hold in HSE06.", "The remaining notes are on the crystal's structure and ground state.", "In its magnetic order, a distortion shifts atoms by up to 0.09 Å, which is averaged out in the structure that is given."]}, "run_times": {"this_property": ["HSE06 single point with band energies, with its SCF unconverged, 2 runs (32 atoms, 15 k-points, bands at 8 k-points, spin-polarised): 3.0 to 4.6 min each on 32 vCPUs (Intel Xeon).", "PBEsol+U single point, 2 runs (32 atoms, 9 k-points, spin-polarised): 2.0 to 15 min each on 4 vCPUs (Intel Xeon).", "PBEsol+U search for the lowest filling of the orbitals (32 atoms, 9 k-points, spin-polarised, light settings): 14 min on 4 vCPUs (Intel Xeon).", "HSE06 single point with band energies (32 atoms, 15 k-points, bands at 8 k-points, spin-polarised): 27 min on 32 vCPUs (Intel Xeon).", "Together these used 20 vCPU-hours."]}}